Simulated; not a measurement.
{"fragment": "Co(CO)3(NO)", "formula": "CoC3NO4", "face": "CoSi(100)", "about": "Part of a network of reactions for the thermal atomic layer deposition of CoSi on itself. The slab was cut from the crystal at rev-vdW-DF2's lattice (a = 4.419 Å), and is 7.5 Å thick, with its lowest 50% of atoms held and Co and Si outermost. In rev-vdW-DF2 it had the lowest surface energy, by only 1 to 3%, of 29 endings of 6 low-index faces that aren't polar, each in its smallest cell, at chemical potentials midway between those of the film's equilibria with its two neighbouring solids. In rev-vdW-DF2's tests of this slab with Cl, CO and an adatom, a finer k-mesh than the energies' moved an energy of adsorption by up to 0.008 eV (0.5%), a wider cell (where the site was the same) by 0.005 eV (0.3%), and more held layers by 0.01 eV (0.7%), where the percentages are of those energies' mean size. The clean slab has no moment in rev-vdW-DF2, but r²SCAN+rVV10 has a magnetic state that is 20 meV an atom lower, which isn't used.", "method": "Plane-wave PAW DFT. rev-vdW-DF2 made the structures and vibrations, from starts that learned potentials proposed, and r²SCAN+rVV10, optB88-vdW and RPBE are single points on those structures. optB88-vdW is close kin to rev-vdW-DF2, so their agreement shows little, and RPBE has no dispersion, so it binds large fragments too weakly. A star marks what is adsorbed. Each fragment is alone in its cell on a clean face, where a film that grows is crowded and rough. Energies are electronic, with no zero-point energy unless they say so. The slab is Co48Si48, with its lowest 48 atoms held, in a cell of 1.17 nm² by 25 Å, with a dipole correction. Its k-mesh is 2×2 shifted for structures and 3×3 for energies, which are extrapolated from a Gaussian smearing of 0.2 eV. Each energy had a search for lower electronic states. rev-vdW-DF2's also tested for a magnet, and the other methods have spin only where it found one. Free molecules and solids were relaxed in rev-vdW-DF2 too, in cells and meshes of their own, and each method has one cutoff for them and the slab. Atoms count as bonded within 1.22 times the sum of their covalent radii plus 0.1 Å, and hollows of different stacking aren't told apart. Wavenumbers are with the slab held still, so by the reduced mass the stretch of a bond to one of its atoms is too low, by up to about half where that atom is much the lighter.", "search": "The learned potential PET-MAD relaxed 112 starts, which were made by bringing the free molecule down onto the face, and as that could put its centre on the slab, 72 more that were docked. It then tried 96 changes to the lowest. Another learned potential relaxed 144 more starts. DFT relaxed 5 of the proposed structures.", "known_errors": ["Against 9 binding energies of H, O and small molecules on Ru, Rh and Ir, derived from measurements, the mean absolute error was 0.33 eV (29% of the mean size) in rev-vdW-DF2, 0.49 (43%) in r²SCAN+rVV10, 0.33 (29%) in optB88-vdW and 0.29 (25%) in RPBE. In rev-vdW-DF2, all of them were too strong. RPBE's error is mostly that of NH₃ and two alkanes, which it binds too weakly or not at all. In rev-vdW-DF2, 7 differences between them of over 0.2 eV (0.61 on average) were 25% off, and 100% had the right sign. So rev-vdW-DF2 missed our pass mark (0.2 eV and 25%, with differences under 50% off and 85% right in sign). Trends between faces are barely tested. No measured case had a halogen, a precursor or a large ligand, or was on Mo or a compound.", "In all 26 whole reactions that were checked against tabulated enthalpies (of metal halides, carbonyls and RuO₄), all four methods put the way from the gaseous precursor to the film too far uphill, by a mean 1.6 to 1.9 eV a molecule (47% to 57% of the mean size). Their spread doesn't show this error, and how it's shared among the steps is unknown.", "A random 75 early fragments were searched again, about three times as hard and from another seed. In rev-vdW-DF2 that found a state over 0.1 eV lower (3% of a mean formation energy) in 6 of them, by at most 0.8 eV. The larger ones among them had had about 50 to 65 starts on PET-MAD, where later ones have 112."], "first_starts_that_became_something_else_on_PET-MAD": {"Co(CO)2(NO)* + CO*": 8, "Co(CO)(NO)* + 2 CO*": 4}, "adsorption_energy_eV": {"reaction": "Co(CO)3(NO)(g) → Co(CO)3(NO)*", "rev-vdW-DF2": -1.92, "r²SCAN+rVV10": -2.33, "optB88-vdW": -1.93, "RPBE": -0.34, "range": "1.99 eV, 122% of their mean size (0.41 eV without RPBE)", "signs": "agree"}, "formation_energy_eV": {"reaction": "Co(solid) + 3 CH4(g) + 4 H2O(g) + NH3(g) → Co(CO)3(NO)* + 11.5 H2(g)", "rev-vdW-DF2": 6.69, "r²SCAN+rVV10": 7.72, "optB88-vdW": 6.3, "RPBE": 8.39, "range": "2.09 eV, 29% of their mean size (1.42 eV without RPBE)", "signs": "agree"}, "desorption": {"about": "Whole, by detailed balance with an ideal gas, assuming that every collision sticks with no barrier, on 15 sites a nm². It may react sooner. The adsorbate's atoms vibrate harmonically on a rigid slab, with imaginary modes and those under 50 cm⁻¹ raised to that, which understates the entropy of what is loosely bound.", "°C": [200, 300, 400], "rev-vdW-DF2_zero_point_change_on_adsorbing_eV": 0.0, "free_energy_of_adsorption_at_10_Pa_eV": {"rev-vdW-DF2": [-0.45, -0.14, 0.16], "r²SCAN+rVV10": [-0.86, -0.56, -0.26], "optB88-vdW": [-0.46, -0.16, 0.14]}, "log10_rate_constant_per_s": {"rev-vdW-DF2": [-1.0, 2.5, 4.9], "r²SCAN+rVV10": [-5.4, -1.1, 1.8], "optB88-vdW": [-1.1, 2.3, 4.8], "range": [4.4, 3.6, 3.1]}, "unbound_at_this_structure_or_too_weakly_bound_for_a_rate_in": ["RPBE"]}, "in_rev-vdW-DF2": {"bonded": "Co to 1 Co and 1 Si; C to 1 Co; N to 1 Co; O to 1 Si", "bonds_to_the_slab_Å": {"Co1–Si(s)": [2.31], "Co1–Co(s)": [2.63], "C6–Co(s)": [1.82], "N8–Co(s)": [1.85], "O9–Si(s)": [1.79]}, "own_bonds_Å": {"Co1–C2": 1.79, "C2–O3": 1.15, "Co1–C4": 1.77, "C4–O5": 1.15, "Co1–C6": 2.11, "C6–O7": 1.17, "Co1–N8": 1.83, "N8–O9": 1.35}, "bader_charge_e": -1.27, "bader_charges_e": {"Co1": 0.55, "C2": 0.99, "O3": -1.09, "C4": 0.92, "O5": -1.11, "C6": 0.78, "O7": -1.1, "N8": -0.38, "O9": -0.83}, "work_function_eV": {"clean": 4.79, "with_it": 5.22}, "d_band_centre_of_the_bonded_atoms_when_clean_eV": -1.2, "largest_move_of_a_slab_atom_Å": 0.22, "wavenumbers_cm-1": "36 46 60 63 91 100 139 167 186 195 338 340 363 391 413 439 448 466 481 526 539 562 756 959 1851 1991 2047", "structure_Å": "Co1 0.00 0.00 2.02; C2 0.68 0.36 3.64; O3 1.13 0.52 4.68; C4 -1.20 -1.14 2.64; O5 -1.99 -1.88 3.04; C6 -1.28 1.67 1.89; O7 -1.62 2.32 2.81; N8 1.35 0.78 1.06; O9 2.18 1.71 1.57; Si(s) -0.34 -1.01 -0.02; Co(s) -1.22 1.32 0.11; Co(s) 1.30 0.70 -0.79; Si(s) 2.97 2.34 0.08"}, "doubts": ["Some of these results are doubtful; see the notes after them."], "notes_on_the_results": {"doubts": ["It has a pose 0.45 eV lower in rev-vdW-DF2 that counts as broken, though its Co–C distance is only 2.57 Å, so its energy depends on where a bond is taken to end.", "In DFT 4 of its 5 starts didn't stay whole, and the lowest of those became CoN(CO)2* + CO* + O*, so this minimum may be a high and short-lived one, whose energy is no guide to how strongly the face binds it."]}, "run_times": ["a search for a fragment's poses with the learned potential PET-MAD (105 atoms): 2,188 s on 16 vCPUs (AMD EPYC).", "relaxations with a learned potential, and not DFT (105 atoms): 19 s on one shared H100.", "rev-vdW-DF2 relaxation of a slab, 6 runs (96 to 105 atoms): 26 to 1,003 s each on 16 vCPUs (AMD EPYC).", "rev-vdW-DF2 single point on a slab, with a search for lower electronic states, 3 runs (96 to 105 atoms): 18 to 869 s each on 16 vCPUs (AMD EPYC).", "r²SCAN+rVV10 single point on a slab, with a search for lower electronic states, 2 runs (96 to 105 atoms): 173 to 235 s each on 16 vCPUs (AMD EPYC).", "optB88-vdW single point on a slab, with a search for lower electronic states, 2 runs (96 to 105 atoms): 42 to 81 s each on 16 vCPUs (AMD EPYC).", "RPBE single point on a slab, with a search for lower electronic states, 2 runs (96 to 105 atoms): 36 to 54 s each on 16 vCPUs (AMD EPYC).", "rev-vdW-DF2 force constants of an adsorbate by finite differences in the DFT code, 2 runs (105 atoms): 451 to 598 s each on 16 vCPUs (AMD EPYC)."]}